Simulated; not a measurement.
{"formula": "Ba2Sb2O7", "space_group": "Imma", "property": "surface energy and band edges", "of": {"face": "(1 0 1)", "terminations": ["half a plane of O, with 2 O at 0.48 Å and BaSb3 at 1.15 Å beneath it as cut", "half a plane of O, with 2 O at 0.36 Å and O at 0.77 Å beneath it as cut"]}, "method": {"name": "r²SCAN on a slab", "program": "dft"}, "notes": ["The cut leaves half of one plane on each side, and a face that ends in a whole plane can have very different values.", "The cut breaks 15.3 Ba–O (2.52 to 2.98 Å) and 6.8 Sb–O (1.90 to 2.07 Å) bonds per nm², for the two new faces together.", "The slab's two sides differ, so its energy and stress are their means, and any pair of numbers is in the order of the terminations.", "The slab is bare and stoichiometric. A learned potential (PET-OMat) chose its cut.", "The values leave out spin–orbit coupling.", "The remaining notes are on the crystal's structure and ground state.", "The gap in r²SCAN is typically 20 to 30% too narrow, by our tests."], "caution": "Some of these results are doubtful; see the notes after them.", "values": {"mean_surface_energy_J_per_m2": null, "ionisation_energy_eV": null, "electron_affinity_eV": null}, "structure": {"cell": {"a": 7.689, "b": 10.618, "c": 7.989}, "sites": [["Ba", "4a", 0, 0, 0], ["Ba", "4c", 0.25, 0.25, 0.25], ["Sb", "4b", 0, 0, 0.5], ["Sb", "4d", 0.25, 0.25, 0.75], ["O", "4e", 0, 0.25, 0.8453], ["O", "8h", 0, 0.0881, 0.2927], ["O", "16j", 0.1964, 0.1197, 0.5763]], "relaxed_in": "r²SCAN", "starting_structure": "a calculated one from the Materials Project", "slab": {"atoms": 66, "thickness_A": 16.6, "surface_cell": {"a": 7.68, "b": 7.68, "gamma": 92.5}}}, "ground_state": {"method": "r²SCAN", "program": "dft", "energy_above_hull_meV_per_atom": 19, "magnetic_order": "none"}, "notes_on_the_results": {"notes": ["As cut, the slab has an electric field inside, from a polar cut or from charge that passes between its sides, and it wasn't relaxed. Another termination of this face needn't have one. Such a field tilts a slab's levels, and makes its energy depend on its thickness. So its figures are unreliable, and none is given as a value."], "on_the_method": {"known_error": "None applies, since it gives no value."}}, "run_times": {"this_property": ["The learned potential PET-OMat, first guess at the structure, which DFT may not use (22 atoms): 9 s on 4 vCPUs (AMD EPYC).", "The learned potential PET-OMat, screening and relaxations of candidate slabs, 4 runs (at most 128 atoms): from 76 s (1 face) to 9.9 min (13 faces) on 16 vCPUs, summing to 16 min.", "r²SCAN single point, 24 runs: from 13 s (44 atoms, 24 k-points) to 8.7 min (132 atoms, 32 k-points, cell with vacuum) on 16 vCPUs (AMD EPYC), summing to 45 min.", "r²SCAN single point, 4 runs (22 atoms): from 15 s (45 k-points) to 55 s (112 k-points) on 4 vCPUs, summing to 2.2 min.", "r²SCAN relaxation in a fixed cell, 8 runs (cell with vacuum): from 39 s (44 atoms, 9 k-points, 6 steps) to 2.6 min (132 atoms, 6 k-points, 7 steps) on 16 vCPUs, summing to 12 min.", "r²SCAN single point with band energies, 2 runs (cell with vacuum): 3.3 min (66 atoms, 64 k-points, bands at 13 k-points) and 5.0 min (132 atoms, 6 k-points, bands at 17 k-points) on 16 vCPUs (AMD EPYC).", "r²SCAN single point with band energies (22 atoms, 3×3×3 k-mesh, bands at 1 k-point): 21 s on 4 vCPUs (Intel Xeon).", "HSE06 single point with band energies (22 atoms, 3×3×3 k-mesh, bands at 2 k-points): 25 s on 16 vCPUs (AMD EPYC).", "HSE06 single point, 3 runs (cell with vacuum): from 99 s (88 atoms, 2 k-points) to 3.4 min (66 atoms, 6 k-points) on 16 vCPUs (AMD EPYC), summing to 7.2 min.", "Together these used 24 vCPU-hours.", "These runs were for 5 cuts of its faces together."]}}